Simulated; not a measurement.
{"formula": "Cs2Ho2HfTe6", "space_group": "C2/m", "property": "effective masses", "method": {"name": "r²SCAN+rVV10 without spin–orbit coupling or phonons, as the bare bands' conductivity masses, averaged over each edge's carriers at 300 K", "program": "Our DFT code and BoltzTraP2 26.3.1", "known_error": "We have no test with 4f electrons in the core, and in our tests against HSE06 with spin–orbit coupling, r²SCAN's mean masses were 8% off for the electrons of 12 semiconductors and 13% off for the holes of nine, which were mostly too light."}, "notes": ["A carrier's mass is the harmonic mean over directions.", "The distance to the next band is the least at one k-point, among the states within 0.1 eV of the edge.", "Spin–orbit coupling on its heavy atoms can change the masses markedly.", "Real 4f levels, which are left out, can lie within the gap, and then take the place of a band edge.", "Coordinates of k are in the reciprocal axes of the conventional cell.", "The remaining notes are on the crystal's structure and ground state.", "Ho is calculated as trivalent, with its 4f electrons held in the core, so their moment and levels are left out. Its PAW file is pslibrary's, regenerated with an added f projector that was set by agreement with VASP.", "Without spin–orbit coupling, a narrow gap in r²SCAN+rVV10 of a compound of Sb, Te, Hg or Tl can be too wide as well as too narrow.", "With spin–orbit coupling a gap in r²SCAN+rVV10 is usually too narrow, so it needn't be nearer the real one than the gap without.", "The ground state's values with spin–orbit coupling are our DFT code's without it, plus the changes that VASP finds in r²SCAN, since our DFT code can't add it with our PAW files that hold 4f electrons in the core."], "caution": "The crystal's structure or ground state is in some doubt; see the notes after the results.", "values": {"electron_mass_mₑ": 0.57, "electron_masses_by_direction_mₑ": {"along b": 0.31, "normal to the bc plane": 0.69, "along c": 1.6}, "electron_density_of_states_mass_mₑ": 0.93, "effective_density_of_conduction_states_at_300_K_per_cm3": 2.2e+19, "conduction_bottom_at": "zone-boundary point k = (0, 1, 0)", "distance_to_the_next_conduction_band_eV": 0.23, "hole_mass_mₑ": 0.46, "hole_masses_by_direction_mₑ": {"along b": 0.31, "along a": 0.31, "normal to the ab plane": 11}, "hole_density_of_states_mass_mₑ": 1.2, "effective_density_of_valence_states_at_300_K_per_cm3": 3.2e+19, "valence_top_at": "Γ", "distance_to_the_next_valence_band_eV": 0.0}, "structure": {"cell": {"a": 7.453, "b": 12.891, "c": 9.413, "beta": 106.15}, "sites": [["Cs", "4g", 0, 0.1713, 0], ["Ho", "4h", 0, 0.332, 0.5], ["Hf", "2c", 0, 0, 0.5], ["Te", "4i", 0.2552, 0, 0.3138], ["Te", "8j", 0.227, 0.1576, 0.6883]], "relaxed_in": "r²SCAN+rVV10", "starting_structure": "a calculated one from the Alexandria database"}, "ground_state": {"method": "r²SCAN+rVV10", "program": "our DFT code", "energy_above_hull_meV_per_atom": 12, "magnetic_order_without_4f_moments": "none"}, "notes_on_the_results": {"notes": ["The remaining notes are on the crystal's structure and ground state.", "The ground state's band edges weren't searched for again with spin–orbit coupling, so its gap with that may be too wide."]}, "run_times": {"this_property": ["Our DFT code, r²SCAN+rVV10 single point with band energies, 6 runs (11 atoms, 3×3×3 k-mesh): from 17 s (bands at 42 k-points) to 43 s (bands at 320 k-points) on 16 vCPUs (Intel Xeon), summing to 3.4 min.", "BoltzTraP2, band interpolation and Boltzmann transport (11 atoms, 5 bands, 799 irreducible k-points): 22 s on 4 vCPUs (Intel Xeon).", "Together these used 55 vCPU-minutes."]}}